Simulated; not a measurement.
{"formula": "C", "space_group": "Fd-3m", "property": "relaxed structure and ground state", "method": {"name": "optB88-vdW", "program": "VASP 6.6.1", "in_general": "The crystal is relaxed with density functional theory in VASP, a plane-wave PAW code, using optB88-vdW, a nonlocal van der Waals functional, with spin. DFT starts from a learned potential's guess (PET-MAD or PET-OMat) where that lies near the starting structure, and from the starting structure too where the guess goes far. A few collinear magnetic orders are tried wherever a moment survives, and the relaxation keeps the starting symmetry unless such an order lowers it. All this is at 0 K, for perfectly ordered crystals, without zero-point energy, spin–orbit coupling or a Hubbard U. VASP gives the energies, forces and stresses, and our own optimiser moves the atoms and the cell, with the stress corrected for the finite cutoff."}, "structure": {"origin_choice": 2, "cell": {"a": 3.573}, "sites": [["C", "8a", 0.125, 0.125, 0.125]], "relaxed_in": "optB88-vdW", "starting_structure": "a measured one from the Crystallography Open Database", "before_relaxation": {"space_group": "Fd-3m", "origin_choice": 2, "cell": {"a": 3.567}, "sites": [["C", "8a", 0.125, 0.125, 0.125]]}}, "values": {"volume_Å3_per_atom": 5.7, "density_g_per_cm3": 3.5, "formation_energy_eV_per_atom": 0.095, "band_gap_eV": 4.29, "least_direct_gap_eV": 5.67, "magnetic_order": "none"}, "measured": ["Measured at 293 K: a = 3.567 Å (Houben et al., Journal of Applied Crystallography, 2023; COD 2300702). The relaxed volume is 0.5% larger."], "notes_on_the_results": {"notes": ["Relaxed C: space group Fd-3m, 2 atoms in the primitive cell, 5.70 Å³ per atom, 3.50 g/cm³", "Neighbours: C has 4 C at 1.55 Å.", "Formation energy: 0.095 eV per atom, from graphite (space group P6_3/mmc).", "Magnetism: no moments survive from a start with parallel spins.", "Band gap (optB88-vdW): 4.29 eV, indirect, from Γ to a point near k = (0.72, 0, 0). The least direct gap is 5.67 eV, at Γ. Here k is in the reciprocal axes of the conventional cell."]}, "run_times": {"this_calculation": ["VASP, optB88-vdW single point, 2 runs (2 atoms): 7 s (12×12×12 k-mesh) and 8 s (7×7×7 k-mesh, spin-polarised, light settings) on 16 vCPUs (AMD EPYC).", "The learned potential PET-OMat, finite-difference Hessian to precondition DFT's relaxation (2 atoms): 10 s on 4 vCPUs (AMD EPYC).", "VASP, optB88-vdW relaxation (2 atoms, 7×7×7 k-mesh, 2 steps): 9 s on 16 vCPUs (AMD EPYC).", "VASP, optB88-vdW single point with band energies (2 atoms, 9×9×9 k-mesh, bands at 154 k-points): 16 s on 16 vCPUs (AMD EPYC).", "Together these used 11 vCPU-minutes."]}}